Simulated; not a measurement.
{"formula": "FrLuPo2", "space_group": "R-3m", "property": "effective masses", "method": {"name": "r²SCAN+rVV10 without spin–orbit coupling or phonons, as the bare bands' conductivity masses, averaged over each edge's carriers at 300 K", "program": "The DFT code and BoltzTraP2 26.3.1", "known_error": "In our tests on two lead chalcogenides, of whose gaps spin–orbit coupling takes much, masses without it were about four times the measured ones or more."}, "notes": ["A carrier's mass is the harmonic mean over directions.", "The distance to the next band is the least at one k-point, among the states within 0.1 eV of the edge.", "Spin–orbit coupling splits a degenerate valence top, and can make the holes' density-of-states mass lighter.", "Coordinates of k are in the reciprocal axes of the conventional cell.", "The remaining notes are on the crystal's structure and ground state.", "Nearly all the compounds of Fr and Po from which the hull is built are copies of like elements' compounds, so a missing competing phase is likelier than usual.", "The ground state's two gaps alone don't show whether spin–orbit coupling has inverted the bands.", "Without spin–orbit coupling, the gap in r²SCAN+rVV10 of a compound of Pb, Bi or Po can be far wider than the real one, as it is in PbTe and Bi₂Te₃.", "With spin–orbit coupling a gap in r²SCAN+rVV10 is usually too narrow, unless the bands are inverted, so it needn't be nearer the real one than the gap without."], "caution": "Some of these results are doubtful; see the notes after them.", "values": {"electron_mass_mₑ": 0.38, "electron_masses_by_direction_mₑ": {"in the ab plane": 0.36, "along c": 0.4}, "electron_density_of_states_mass_mₑ": 0.86, "effective_density_of_conduction_states_at_300_K_per_cm3": 2e+19, "conduction_bottom_at": "Γ", "distance_to_the_next_conduction_band_eV": 0.82, "hole_mass_mₑ": 0.45, "hole_masses_by_direction_mₑ": {"in the ab plane": 0.32, "along c": 2.9}, "hole_density_of_states_mass_mₑ": 0.98, "effective_density_of_valence_states_at_300_K_per_cm3": 2.4e+19, "valence_top_at": "Γ", "distance_to_the_next_valence_band_eV": 0.0}, "structure": {"cell": {"a": 4.536, "c": 27.567}, "sites": [["Fr", "3a", 0, 0, 0], ["Lu", "3b", 0, 0, 0.5], ["Po", "6c", 0, 0, 0.2289]], "relaxed_in": "r²SCAN+rVV10", "starting_structure": "a guess, made by putting other elements into another crystal's structure, with its cell estimated from like compounds, by learned potentials and a fit to DFT's volumes"}, "ground_state": {"method": "r²SCAN+rVV10", "program": "dft", "energy_above_hull_meV_per_atom": 0, "magnetic_order": "none"}, "notes_on_the_results": {"notes": ["Spin–orbit coupling, which is left out, takes much of HSE06's gap, so the real masses may be far from these, and even several times lighter.", "Two bands meet at the valence top, to within 5 meV.", "Spin–orbit coupling may invert these bands, which would make these masses false.", "With spin–orbit coupling the conduction bottom is at the zone-boundary point k = (0, 0.5, 1), so the electrons' masses may differ from these."]}, "run_times": {"this_property": ["r²SCAN+rVV10 single point with band energies, 2 runs (4 atoms, 50 k-points): 14 s (bands at 48 k-points) and 49 s (bands at 200 k-points) on 4 vCPUs (Intel Xeon).", "r²SCAN+rVV10 single point with band energies, 4 runs (4 atoms, 50 k-points): from 12 s (bands at 252 k-points) to 19 s (bands at 320 k-points) on 16 vCPUs (Intel Xeon), summing to 61 s.", "BoltzTraP2, band interpolation and Boltzmann transport (4 atoms, 4 bands, 721 irreducible k-points): 34 s on 4 vCPUs (AMD EPYC).", "Together these used 23 vCPU-minutes."]}}